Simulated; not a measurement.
{"formula": "PbYIO6", "space_group": "P-31c", "property": "band gap under pressure", "method": {"name": "r²SCAN, from cells of slightly less and more volume with the shape and atoms relaxed, at 0 K", "program": "dft", "known_error": "In our tests of r²SCAN on nine mostly stiff crystals without moments, the gap's dE/d ln V was on average 1.0 eV from the measured one and its dE/dP 7 meV per GPa, though a soft crystal's error per GPa can be many times that."}, "notes": ["The slopes leave out spin–orbit coupling, which can change them.", "The remaining notes are on the crystal's structure and ground state.", "The gap in r²SCAN is typically 20 to 30% too narrow, by our tests."], "values": {"gap_slope_with_pressure_meV_per_GPa": -20.5, "gap_slope_with_log_volume_eV": 1.51, "least_direct_gap_slope_with_log_volume_eV": 1.51, "hydrostatic_bulk_modulus_GPa": 73.4}, "structure": {"cell": {"a": 5.644, "c": 10.079}, "sites": [["Pb", "2b", 0, 0, 0], ["Y", "2c", "1/3", "2/3", 0.25], ["I", "2d", "2/3", "1/3", 0.25], ["O", "12i", 0.0498, 0.399, 0.644]], "relaxed_in": "r²SCAN", "starting_structure": "a calculated one from the Alexandria database"}, "ground_state": {"method": "r²SCAN", "program": "dft", "energy_above_hull_meV_per_atom": 37, "band_gap_eV": 2.4, "band_gap_with_spin_orbit_eV": 2.31, "magnetic_order": "none"}, "notes_on_the_results": {"notes": ["With 2% less and more volume (steps of 0.02 in ln V), and the shape and atoms relaxed, the pressure changes by +1.53 and −1.41 GPa, which is a bulk modulus of 73.4 GPa. Each 1% of volume changes a by 0.10% and c by 0.81%.", "The r²SCAN gap changes by −32 meV when squeezed and by +29 meV when stretched, so dE/d ln V is 1.51 eV and dE/dP is −20.5 meV per GPa.", "The gap stays direct, so the least direct gap has nearly the same slope."]}, "run_times": {"this_property": ["r²SCAN relaxation in a fixed cell, 5 runs (18 atoms, 196 k-points): from 4 s (1 step) to 11 s (3 steps) on 16 vCPUs, summing to 37 s.", "r²SCAN single point with band energies, 3 runs (18 atoms, 48 k-points, bands at 30 k-points): 6 s each on 4 vCPUs (AMD EPYC), summing to 18 s.", "Together these used 11 vCPU-minutes."]}}